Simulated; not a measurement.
{"formula": "Cs2Ag2UTe4", "space_group": "C2/m", "property": "relaxed structure and formation energy", "method": {"name": "r²SCAN+rVV10", "program": "dft", "known_error": "On compounds of Pa to Cm in our tests, with or without rVV10, it missed over 50 measured formation enthalpies by 0.07 to 0.08 eV per atom and 147 volumes by 2.2% on average. Its competing phases and elements may have used any of our builds. Put on one zero, their energies agreed within 0.13 meV per atom in nine of ten, but about one magnetic run in fifty ended in another state."}, "notes": ["A learned potential took the relaxation's first steps, and DFT finished it. No distortion of lower symmetry was looked for, except any that an order of spins or orbitals brings, so the crystal may be unstable against one.", "The hull is built from a list of measured and predicted phases of these elements, in the same method. Most of those were relaxed by a learned potential and then loosely by DFT, which in a few left the potential's cell as it was.", "In our tests the cohesive energies of 22 transition metals missed by 0.4 eV per atom on average, and a compound carries its elements' errors in proportion.", "In our tests the cohesive energies of Th to Cm missed by up to 1 eV per atom.", "A label such as Te1 counts that element's sites, in the structure's order.", "The formation energy is relative to bcc Cs, fcc Ag, α-U and trigonal Te.", "Our list of phases has no other structure of this formula, so none was compared.", "A partly filled 5f shell has several states in r²SCAN, and a calculation can end in one that is up to 0.1 eV per atom above the lowest, with another gap and another ranking of the magnetic orders.", "The moments on uranium are the spins alone, without the orbital moment, which opposes the spin and is usually as large or larger. The real moments on uranium, and their order, may be quite different, or they may vanish.", "Uranium has no stable isotope, so this crystal is radioactive.", "r²SCAN+rVV10 can choose the wrong magnetic order, or give one to a crystal that really has none."], "caution": "Some of these results are doubtful; see the notes after them.", "values": {"formation_energy_eV_per_atom": -0.936, "energy_above_hull_meV_per_atom": 0, "cohesive_energy_eV_per_atom": 3.59, "band_gap_eV": 0.34, "gap_is_direct": false, "least_direct_gap_eV": 0.53, "density_g_per_cm3": 6.47, "volume_Å3_per_atom": 35.07, "magnetic_order": "ferromagnetic", "kind_of_order_is_decided_in_this_method": false, "net_moment_μB_per_formula_unit": 2.0, "dimensions_of_bonding": 3, "is_polar": false, "nearest_neighbours_Å": {"Ag–Te": 2.81, "U–Te": 3.06, "Cs–Te": 3.77}, "neighbours": {"Cs": "7 Te at 3.77 to 3.94 Å", "Ag": "4 Te (1 at 2.81, 2 at 2.85 and 1 at 2.89 Å) and 2 Ag at 3.12 Å [AgTe₄ tetrahedron, angles 105 to 114°]", "U": "6 Te (2 at 3.06 and 4 at 3.11 Å) [UTe₆ octahedron, angles 86 to 94°]", "Te1": "3 Ag (2 at 2.85 and 1 at 2.89 Å), 1 U at 3.06 Å and 3 Cs (2 at 3.77 and 1 at 3.87 Å)", "Te2": "1 Ag at 2.81 Å, 2 U at 3.11 Å and 4 Cs (2 at 3.82 and 2 at 3.94 Å)"}, "shortest_distances_of_other_pairs_Å": {"Ag–U": 3.8}, "lowest_mixture_of_other_formulas": [{"formula": "CsAgUTe3", "space_group": "Cmcm", "share_of_atoms": 0.667, "formation_energy_eV_per_atom": -0.981, "structure_is_from": "OQMD"}, {"formula": "CsAgTe", "space_group": "P6_3/mmc", "share_of_atoms": 0.333, "formation_energy_eV_per_atom": -0.773, "structure_is_from": "OQMD"}], "energy_above_that_mixture_meV_per_atom": -24}, "structure": {"cell": {"a": 16.43, "b": 4.544, "c": 8.929, "beta": 108.72}, "sites": [["Cs", "4i", 0.134, 0, 0.5682], ["Ag", "4i", 0.3171, 0, 0.0155], ["U", "2a", 0, 0, 0], ["Te", "4i", 0.1924, 0, 0.1816], ["Te", "4i", 0.4858, 0, 0.2289]], "relaxed_in": "r²SCAN+rVV10", "before_relaxation": {"source": "a calculated one from the Alexandria database", "space_group": "C2/m", "cell": {"a": 16.622, "b": 4.592, "c": 9.031, "beta": 108.3}, "sites": [["Cs", "4i", 0.1354, 0, 0.5724], ["Ag", "4i", 0.3193, 0, 0.0163], ["U", "2a", 0, 0, 0], ["Te", "4i", 0.191, 0, 0.1787], ["Te", "4i", 0.4875, 0, 0.2251]]}}, "notes_on_the_results": {"notes": ["Through its 4 Te, Ag shares edges with 2 Ag and 2 U, and corners with 2 Ag (Ag–Te–Ag 106°) and 1 U. Through its 6 Te, U shares edges with 4 Ag and 2 U, and corners with 2 Ag. That count leaves out Cs.", "The relaxed crystal is itself among the listed phases, one from Alexandria.", "The magnetic order is undecided, since the states that were compared may fill their orbitals differently.", "The band gap is indirect, from Γ to the zone-boundary point k = (1, 0, 0). Both edges of the gap belong to the majority spin. The least direct gap within one spin lies at the zone-boundary point k = (1, 0, 0). Spin–orbit coupling, which is left out, splits the 5f bands of uranium, and may change the band gap markedly. Here k is in the reciprocal axes of the conventional cell.", "Its bands and formation energy have no values with spin–orbit coupling, since the further runs for that didn't find the crystal's gap again, even without the coupling. In r²SCAN+rVV10 their gaps are none with it and 0.49 eV without it, on their own k-mesh.", "In r²SCAN+rVV10, a gap as narrow as this crystal's is often half the real one, or less."]}, "run_times": {"relaxation_and_ground_state": ["The learned potential PET-OMat, first guess at the structure, which DFT may not use (9 atoms): 7 s on 4 vCPUs (AMD EPYC).", "r²SCAN+rVV10 single point (9 atoms, 36 k-points, spin-polarised): 2.2 min on 4 vCPUs (AMD EPYC).", "r²SCAN+rVV10 single point (18 atoms, 72 k-points, spin-polarised): 13 min on 32 vCPUs (AMD EPYC).", "r²SCAN+rVV10 relaxation, 2 runs (9 atoms, 135 k-points, spin-polarised): 3.4 min (2 steps) and 5.5 min (9 steps) on 16 vCPUs (AMD EPYC).", "r²SCAN+rVV10 relaxation, 2 runs (18 atoms, spin-polarised): 17 min (72 k-points, 2 steps) and 24 min (36 k-points, 7 steps) on 32 vCPUs (AMD EPYC).", "r²SCAN+rVV10 single point, 10 runs (spin-polarised): from 11 s (9 atoms, 80 k-points, light settings) to 46 s (18 atoms, 40 k-points, light settings) on 16 vCPUs (AMD EPYC), summing to 3.8 min.", "r²SCAN+rVV10 single point (9 atoms, 80 k-points, light settings): 18 s on 4 vCPUs (AMD EPYC).", "r²SCAN+rVV10 relaxation, with its SCF unconverged, 2 runs (18 atoms, spin-polarised): 7.0 min (72 k-points) and 11 min (36 k-points, 3 steps) on 16 vCPUs (AMD EPYC).", "r²SCAN+rVV10 single point with band energies, 2 runs (9 atoms, spin-polarised): 13 s (36 k-points, bands at 17 k-points) and 29 s (135 k-points, bands at 142 k-points) on 16 vCPUs (AMD EPYC).", "r²SCAN+rVV10 single point with band energies, 2 runs (9 atoms, 135 k-points, spin-polarised): 3.8 min (bands at 10 k-points) and 4.0 min (bands at 142 k-points) on 16 vCPUs (AMD EPYC).", "r²SCAN+rVV10+SOC single point with band energies (9 atoms, 36 k-points, bands at 17 k-points): 33 s on 16 vCPUs (AMD EPYC).", "Together these used 39 vCPU-hours."]}}